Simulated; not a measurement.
{"formula": "Ti2RhPd", "space_group": "P4/mmm", "property": "electric field gradients and quadrupole couplings", "method": {"name": "r²SCAN", "program": "our DFT code", "known_error": "In our tests on 74 crystals, none a known magnet or with a U, 83 quadrupole couplings lay typically 10% from the measured ones, but small ones can be far off, and in four salts with nearly degenerate d orbitals Fe's Mössbauer splittings were mostly 1.6 to 3 times too large."}, "notes": ["The gradients are for atoms at rest. Vzz is the tensor's principal value of largest size. A coupling is the size of eQVzz/h, for the isotope's tabulated quadrupole moment Q (Stone, IAEA, INDC(NDS)-0833, 2021).", "The gradient at Pd is what is left of large parts that cancel. In our repeats of gradients over 0.3 × 10²¹ V/m² that passed our other checks, our DFT code's and VASP's sizes differed by over a quarter at 3 of 36 sites of Pd and 12 of 55 of Pt.", "The gradients are those of the magnetic state, whose order, uneven filling of the orbitals or slight distortion can give a site a gradient or an asymmetry that the structure's symmetry forbids. Where it makes a site's atoms differ, the largest is given. An NQR line leaves out the hyperfine field of that order, which would split it.", "The remaining notes are on the crystal's structure and ground state.", "r²SCAN can give a metal moments that are too large, or that the real one lacks, and can choose the wrong order."], "caution": "Some of these results are doubtful; see the notes after them.", "values": {"sites": {"Ti": {"Vzz_1e21_V_per_m2": 0.12, "asymmetry": 0.85, "Vzz_axis": "at right angles to c", "isotope": "49Ti", "quadrupole_coupling_size_MHz": 0.712, "highest_NQR_line_MHz": 0.141}, "Rh": {"Vzz_1e21_V_per_m2": 3.16, "asymmetry": 0.0}, "Pd": {"Vzz_1e21_V_per_m2": 2.92, "asymmetry": 0.0, "isotope": "105Pd", "quadrupole_coupling_size_MHz": 46.5, "highest_NQR_line_MHz": 14.0}}}, "structure": {"cell": {"a": 4.075, "c": 3.63}, "sites": [["Ti", "2e", 0, 0.5, 0.5], ["Rh", "1a", 0, 0, 0], ["Pd", "1c", 0.5, 0.5, 0]], "relaxed_in": "r²SCAN", "starting_structure": "a calculated one from the Alexandria database"}, "ground_state": {"method": "r²SCAN", "program": "our DFT code", "energy_above_hull_meV_per_atom": 50, "magnetic_order": "antiferromagnetic"}, "notes_on_the_results": {"notes": ["At Ti, a coarser mesh of k-points changes the gradient by 12%.", "At Rh and Pd, a coarser mesh of k-points may change the gradient by up to a quarter, or by 0.04 × 10²¹ V/m² where it is small.", "Where the asymmetry is near 1, Vzz's sign and axis say little."]}, "run_times": {"this_property": ["Our DFT code, r²SCAN single point with electric field gradients, 2 runs (8 atoms, spin-polarised): 15 s (1,452 k-points) and 51 s (3,136 k-points) on 16 vCPUs."]}}